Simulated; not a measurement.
{"formula": "Mg3PtO2(BO3)2", "space_group": "C2/m", "property": "surface energy and band edges", "of": {"face": "(1 1 -1)", "termination": "O, with 2 O at 0.35 Å beneath it as cut"}, "method": {"name": "r²SCAN on a slab, with HSE06 for the band edges that are marked so", "program": "dft", "known_error": "In our tests on ten faces, ionisation energies were on average 0.4 eV off in HSE06 and 0.8 in r²SCAN, and up to 1.1 and 1.7 too low (MgO), and seven faces' affinities 0.3 and 0.4 eV off on average, and up to 0.9 and 1.2; the surface energy is untested."}, "notes": ["The band edges are the crystal's own, and leave out the face's states in the gap.", "The cut breaks 11.6 Mg–O (2.04 to 2.16 Å) and 3.9 Pt–O (2.03 Å) bonds per nm², for the two new faces together.", "The slab is bare and stoichiometric. A learned potential (PET-OMat) chose its cut and starting positions, from which r²SCAN relaxed it, with its middle held. A reconstruction may have been missed.", "The values leave out spin–orbit coupling.", "The remaining notes are on the crystal's structure and ground state.", "In our tests on compounds of Rh, Ir, Pd, Pt or Au with oxygen or a halogen, the gap in r²SCAN was typically 30 to 50% narrower than HSE06's, which may itself be too wide."], "values": {"surface_energy_J_per_m2": 1.21, "ionisation_energy_eV": 6.77, "electron_affinity_eV": 3.99, "ionisation_energy_hse06_eV": 7.65, "electron_affinity_hse06_eV": 3.56, "gap_at_face_eV": 0.99, "filled_surface_states_above_valence_top_eV": 0.64, "empty_surface_states_below_conduction_bottom_eV": 1.15, "tensile_surface_stress_averaged_over_directions_N_per_m": 0.4, "outer_atoms_move_out_from_slab_middle_A": {"O": -0.16}}, "structure": {"cell": {"a": 16.818, "b": 3.118, "c": 5.214, "beta": 90.37}, "sites": [["Mg", "2a", 0, 0, 0], ["Mg", "4i", 0.185, 0, 0.3338], ["Pt", "2d", 0, 0.5, 0.5], ["B", "4i", 0.3503, 0, 0.1572], ["O", "4i", 0.0589, 0, 0.342], ["O", "4i", 0.3088, 0, 0.38], ["O", "4i", 0.3223, 0, 0.9164], ["O", "4i", 0.4363, 0, 0.1704]], "relaxed_in": "r²SCAN", "starting_structure": "a calculated one from the Open Quantum Materials Database", "slab": {"atoms": 84, "thickness_A": 15.9, "surface_cell": {"a": 6.08, "b": 8.55, "gamma": 95.7}}}, "ground_state": {"method": "r²SCAN", "program": "dft", "energy_above_hull_meV_per_atom": 0, "magnetic_order": "none"}, "run_times": {"this_property": ["The learned potential PET-OMat, first guess at the structure, which DFT may not use (14 atoms): 10 s on 4 vCPUs (Intel Xeon).", "The learned potential PET-OMat, screening and relaxations of candidate slabs, 3 runs (at most 128 atoms): from 1.9 min (1 face) to 15 min (14 faces) on 16 vCPUs (AMD EPYC), summing to 21 min.", "r²SCAN relaxation in a fixed cell, 6 runs (cell with vacuum): from 9 s (42 atoms, 24 k-points, 2 steps) to 37 s (84 atoms, 6 k-points, 6 steps) on 16 vCPUs, summing to 2.5 min.", "r²SCAN single point, 6 runs: from 7 s (28 atoms, 12 k-points, cell with vacuum) to 57 s (28 atoms, 28 k-points, cell with vacuum) on 4 vCPUs, summing to 2.5 min.", "r²SCAN single point, 7 runs (cell with vacuum): from 7 s (56 atoms, 4 k-points) to 39 s (84 atoms, 20 k-points) on 16 vCPUs, summing to 2.7 min.", "r²SCAN single point with band energies, 3 runs (cell with vacuum): from 22 s (42 atoms, 28 k-points, bands at 37 k-points) to 88 s (84 atoms, 20 k-points, bands at 20 k-points) on 16 vCPUs (Intel Xeon), summing to 3.0 min.", "r²SCAN single point with band energies, 2 runs (14 atoms, bands at 1 k-point): 13 s (64 k-points) and 15 s (100 k-points) on 4 vCPUs (Intel Xeon).", "HSE06 single point with band energies (14 atoms, 100 k-points, bands at 6 k-points): 30 s on 16 vCPUs (Intel Xeon).", "HSE06 single point, 3 runs (cell with vacuum): from 30 s (28 atoms, 12 k-points) to 3.0 min (56 atoms, 6 k-points) on 16 vCPUs (Intel Xeon), summing to 4.4 min.", "Together these used 9.3 vCPU-hours.", "These runs were for 3 cuts of its faces together."]}}